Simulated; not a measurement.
{"formula": "Ta3N5", "space_group": "Cmcm", "property": "point defect", "of": {"defect": "W on Ta's site", "site": ["Ta", "8f", 0, 0.1334, 0.56]}, "method": {"name": "HSE06 supercell at one k-point, with the atoms relaxed from where r²SCAN left them after a search in PBEsol, and corrected for its size, with r²SCAN's changes of energy in a larger supercell of 160 atoms", "program": "VASP 6.6.1, with our DFT code for the band gap and the permittivities, and pydefect 0.10.1 for the correction", "known_error": "Twenty donors' levels were 0.13 eV from measured ones on average, but the eight deeper than 0.1 eV were 0.3 off and the worst 1.2; those tests had no larger supercell and no relaxation in the hybrid."}, "notes": ["Where W has a partly filled d or f shell, its levels are less sure, since its starting structures and spins are r²SCAN's, and a hybrid too can misplace such a shell.", "Only the nearest neighbours are listed, so longer bonds may be left out. An element's sites are numbered in the order in which the structure lists them.", "The remaining notes are on the crystal's structure and ground state.", "The gap in r²SCAN is typically 20 to 30% too narrow, by our tests."], "values": {"host_band_gap_eV": 2.24, "stable_charges": [1, 0], "transition_levels": [{"charges": "+1/0", "above_valence_band_eV": 2.13, "below_conduction_band_eV": 0.1}]}, "structure": {"cell": {"a": 3.873, "b": 10.26, "c": 10.296}, "sites": [["Ta", "4c", 0, 0.1968, 0.25], ["Ta", "8f", 0, 0.1334, 0.56], ["N", "4c", 0, 0.7631, 0.25], ["N", "8f", 0, 0.047, 0.1188], ["N", "8f", 0, 0.3079, 0.0741]], "relaxed_in": "r²SCAN", "starting_structure": "a measured one from the Crystallography Open Database"}, "ground_state": {"method": "r²SCAN", "program": "our DFT code", "energy_above_hull_meV_per_atom": 0, "magnetic_order": "none"}, "notes_on_the_results": {"notes": ["Charges from +1 to −3 were calculated, in a supercell of 80 atoms whose images lie 10.3 Å apart. There, at one mean-value k-point, away from Γ, VASP relaxed 53 defect structures with PBEsol, and then, with r²SCAN, the best at each charge that the defect held. A relaxation stops, often at its first step in the second functional, once it is predicted to gain under 4 meV more in the first or 8 meV in the second, and that gain is counted. One that runs out of steps may have up to 50 meV left. The size correction (after Kumagai and Oba) uses a static permittivity of 33 to 56 by axis. Each of two sites of Ta had its own search through the charges. The numbers here are for the site Ta2, on which the defect costs least in r²SCAN, to within 0.05 eV, at a charge of 0.", "VASP then relaxed the perfect cell and six of the defect's structures in HSE06, on the same lattice. The perfect cell's atoms moved by up to 0.01 Å, which gained 0.02 eV, and the defect's structures were given the same moves beforehand. The valence-band top is the perfect cell's highest level, moved by r²SCAN's step from its k-point to the true top, and the gap of 2.2 eV is HSE06's by our DFT code. These values leave out spin–orbit coupling, which hardly changes the ground state's gap.", "With r²SCAN, VASP also relaxed the states that are stable or nearly so in a larger supercell, of 160 atoms whose images lie 12.9 Å apart, and corrected them likewise. That changed their energies by +0.01 eV at +1, −0.04 eV at 0, +0.05 eV at −1 and +0.07 eV at −2. HSE06 wasn't run in that cell, and its energies at those charges are given the same changes.", "As the Fermi level rises through the gap, the defect's charge goes from +1 to 0. (+1/0) lies 2.13 eV above the valence-band top and 0.10 eV below the conduction-band bottom. No negative state was found to be stable in the gap (though the crossing (0/−1) lies only 0.21 eV inside the conduction band).", "Counting from the valence-band top, the study from r²SCAN's energies, in the same gap, has (+1/0) at 2.12 eV.", "At a charge of +1, it has 6 N at 1.82 to 2.31 Å, where Ta had 6 N at 1.95 to 2.25 Å. At a charge of 0, with one unpaired electron and 63% of the atoms' spin on one W, it has 6 N at 1.84 to 2.32 Å, where Ta had 6 N at 1.95 to 2.25 Å.", "The defect's own relaxation in HSE06 gained 0.01 eV at +1, 0.02 eV at 0, 0.01 eV at −1, 0.03 eV at −2 and 0.27 eV at −3.", "The levels on the other site are only for information, and are from r²SCAN's energies in the first supercell, counted from HSE06's valence-band top. On Ta1 it costs 0.32 eV more in mid-gap, and has (+1/0) at 2.05 eV."]}, "run_times": {"this_property": ["Our DFT code, r²SCAN single point (16 atoms, 48 k-points): 7 s on 4 vCPUs (AMD EPYC).", "Our DFT code, HSE06 single point with band energies (16 atoms, 81 k-points, bands at 10 k-points): 2.4 min on 16 vCPUs (AMD EPYC).", "Our DFT code, r²SCAN single point with band energies (16 atoms, 96 k-points, bands at 4 k-points): 10 s on 4 vCPUs (AMD EPYC).", "Our DFT code, r²SCAN DFPT Γ-point phonons, permittivity and Born charges with their ground state (16 atoms, 80 k-points, further k-points of its own for the field's response): 58 s on 16 vCPUs (Intel Xeon).", "pydefect, finite-size charge corrections, 75 runs: 2 to 6 s each on 4 vCPUs (AMD EPYC), summing to 3.4 min.", "Its runs, timed or not, include those on the perfect crystal, and the semilocal search for the defect's structures."]}}